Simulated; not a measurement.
{"formula": "Rb4TlSbCl12", "space_group": "P4/mmm", "property": "relaxed structure and formation energy", "method": {"name": "r²SCAN+rVV10", "program": "dft"}, "notes": ["A learned potential took the relaxation's first steps, and DFT finished it. No distortion of lower symmetry was looked for, except any that an order of spins or orbitals brings, so the crystal may be unstable against one.", "The values with spin–orbit coupling rest on a further run, with no atom moved. All the others leave it out.", "The hull is built from a list of measured and predicted phases of these elements, in the same method. Most of those were relaxed by a learned potential and then loosely by DFT, which in a few left the potential's cell as it was.", "Without spin–orbit coupling, which lowers free atoms of Tl, Pb, Bi and Po, the cohesive energy is too high.", "A label such as Cl1 counts that element's sites, in the structure's order.", "The formation energy is relative to bcc Rb, hcp Tl, rhombohedral Sb and Cl₂ molecules.", "Our list of phases has no other structure of this formula, so none was compared.", "The relaxed crystal is itself among the listed phases, one from the Materials Project."], "caution": "Some of these results are doubtful; see the notes after them.", "values": {"formation_energy_eV_per_atom": -1.629, "energy_above_hull_meV_per_atom": 0, "cohesive_energy_eV_per_atom": 2.97, "band_gap_eV": 1.1, "density_g_per_cm3": 3.55, "volume_Å3_per_atom": 28.45, "magnetic_order": "none", "formation_energy_with_spin_orbit_eV_per_atom": -1.623, "band_gap_with_spin_orbit_eV": 1.09, "dimensions_of_bonding": 3, "is_polar": false, "nearest_neighbours_Å": {"Sb–Cl": 2.39, "Tl–Cl": 2.58, "Rb–Cl": 3.39}, "neighbours": {"Rb": "12 Cl (4 at 3.39, 4 at 3.60 and 4 at 3.74 Å) [RbCl₁₂ cuboctahedron]", "Tl": "6 Cl (4 at 2.58 and 2 at 2.61 Å) [TlCl₆ octahedron]", "Sb": "6 Cl at 2.39 Å [SbCl₆ octahedron]", "Cl1 and Cl3": "1 Tl at 2.58 to 2.61 Å and 4 Rb at 3.39 to 3.60 Å", "Cl2 and Cl4": "1 Sb at 2.39 Å and 4 Rb at 3.60 to 3.74 Å"}, "lowest_mixture_of_other_formulas": [{"formula": "Rb3TlCl6", "space_group": "P2_1/c", "share_of_atoms": 0.556, "formation_energy_eV_per_atom": -1.826, "structure_is_from": "the Materials Project"}, {"formula": "RbSbCl6", "space_group": "C2/c", "share_of_atoms": 0.444, "formation_energy_eV_per_atom": -1.365, "structure_is_from": "the Materials Project"}], "energy_above_that_mixture_meV_per_atom": -8}, "structure": {"cell": {"a": 7.163, "c": 9.98}, "sites": [["Rb", "4i", 0, 0.5, 0.225], ["Tl", "1a", 0, 0, 0], ["Sb", "1d", 0.5, 0.5, 0.5], ["Cl", "2g", 0, 0, 0.2618], ["Cl", "2h", 0.5, 0.5, 0.2608], ["Cl", "4j", 0.2547, 0.2547, 0], ["Cl", "4k", 0.2637, 0.2637, 0.5]], "relaxed_in": "r²SCAN+rVV10", "before_relaxation": {"source": "a calculated one from the Materials Project", "space_group": "P4/mmm", "cell": {"a": 7.5, "c": 10.386}, "sites": [["Rb", "4i", 0, 0.5, 0.2136], ["Tl", "1a", 0, 0, 0], ["Sb", "1d", 0.5, 0.5, 0.5], ["Cl", "2g", 0, 0, 0.2512], ["Cl", "2h", 0.5, 0.5, 0.2664], ["Cl", "4j", 0.2493, 0.2493, 0], ["Cl", "4k", 0.272, 0.272, 0.5]]}}, "notes_on_the_results": {"notes": ["No moments survive from a start with parallel spins.", "Whether the band gap is direct is left open, since the calculated cell is nearly 4 copies of a smaller one, whose bands it folds together.", "At its size, the gap in r²SCAN+rVV10 is typically 20 to 40% too narrow, by our tests, and can be under half the real one."], "on_the_method": {"known_error": "On compounds with a large volume per atom in our tests, it missed measured formation enthalpies by 0.06 eV per atom and volumes by 1.7% on average. Its competing phases and elements may have used any of our builds. Put on one zero, their energies agreed within 0.13 meV per atom in nine of ten, but about one magnetic run in fifty ended in another state."}}, "run_times": {"relaxation_and_ground_state": ["r²SCAN+rVV10 single point, 3 runs (18 atoms): from 17 s (18 k-points) to 27 s (36 k-points, spin-polarised) on 4 vCPUs (Intel Xeon), summing to 69 s.", "r²SCAN+rVV10 relaxation (18 atoms, 36 k-points, 6 steps): 14 s on 16 vCPUs (Intel Xeon).", "r²SCAN+rVV10 single point with band energies (18 atoms, 36 k-points, bands at 29 k-points): 17 s on 16 vCPUs (Intel Xeon).", "r²SCAN+rVV10 single point with band energies (18 atoms, 36 k-points, bands at 3 k-points): 18 s on 4 vCPUs (Intel Xeon).", "r²SCAN+rVV10+SOC single point with band energies (18 atoms, 18 k-points, bands at 10 k-points): 13 s on 16 vCPUs (Intel Xeon).", "Together these used 18 vCPU-minutes."]}}